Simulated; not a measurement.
{"formula": "ZrCoPdAl", "space_group": "F-43m", "property": "orbital make-up of the electronic states", "method": {"name": "r²SCAN, with Löwdin's projections of the states", "program": "our DFT code", "known_error": "In our tests on 61 crystals, our DFT code and VASP agreed within 0.05 eV on a centre and 1 point on a share nine times in ten, but another choice of orbitals often changes a share by 10 to 60% of itself, and typically moves a centre by 0.1 eV, or by 0.3 for an early metal's d and 0.7 for a metal's p."}, "notes": ["Our DFT code projects the states on free atoms' orbitals, made orthogonal by Löwdin's method, and our own script averages over energy, so counts and shares are approximate.", "A shell's centre is the mean energy of the middle 80% of its filled states, over all its element's atoms, and its marks are the means around their 10% and 90% points. Its count includes its share of the bonds, so a formally empty shell has one too.", "Energies are from the Fermi level, and states are counted down to −12 eV, or −17 for Zr 4d and Al 3p. A shell may have gaps between its marks, so its centre is a mean and needn't be a level. Weight in a distant band can pull a mark far out, and the centre too.", "Densities of states are of both spins, and are converged to about 5%, except beside narrow peaks and in dips. Those at the Fermi level are averaged over about 0.1 eV, so beside a steep edge they take in its tail.", "The rest of the states lies in shells that aren't named, such as most elements' outer s, or in no orbital, as between the atoms. Most metals' empty p shells aren't projected on, so their neighbours' counts and shares take in part of that weight.", "The remaining notes are on the crystal's structure and ground state.", "r²SCAN puts the magnetic metals Cr, Fe and Co too low in energy beside many of their compounds, so one that has been made can seem unstable, most of all where that element is among its competing phases.", "r²SCAN can give a metal moments that are too large, or that the real one lacks, and can choose the wrong order."], "caution": "The crystal's structure or ground state is in some doubt; see the notes after the results.", "values": {"filled_shells": {"Zr 4d": {"electrons_per_atom": 3.1, "centre_eV": -2.78, "lower_mark_eV": -5.7, "upper_mark_eV": -0.6}, "Co 3d": {"electrons_per_atom": 7.8, "centre_eV": -2.44, "lower_mark_eV": -4.1, "upper_mark_eV": -1.3}, "Pd 4d": {"electrons_per_atom": 9.2, "centre_eV": -4.18, "lower_mark_eV": -5.3, "upper_mark_eV": -2.5}, "Al 3p": {"electrons_per_atom": 2.5, "centre_eV": -3.17, "lower_mark_eV": -5.7, "upper_mark_eV": -0.8}}, "states_at_the_fermi_level_per_eV_per_atom": 0.35, "mean_states_per_eV_per_atom_in_ranges_from_the_fermi_level": {"−1.5 to 0 eV": 0.61, "−0.3 to 0 eV": 0.4, "0 to 0.3 eV": 0.32, "0 to 1.5 eV": 0.48}, "shares_at_the_fermi_level_percent": {"Zr 4d": 38, "Al 3p": 19, "Co 3d": 17, "Pd 4d": 15, "the rest": 11}, "states_at_the_fermi_level_per_eV_per_atom_of_its_element": {"Zr 4d": 0.53, "Co 3d": 0.23, "Pd 4d": 0.22, "Al 3p": 0.26}}, "structure": {"cell": {"a": 6.292}, "sites": [["Zr", "4a", 0, 0, 0], ["Co", "4c", 0.25, 0.25, 0.25], ["Pd", "4d", 0.75, 0.75, 0.75], ["Al", "4b", 0.5, 0.5, 0.5]], "relaxed_in": "r²SCAN", "starting_structure": "a calculated one from the Open Quantum Materials Database"}, "ground_state": {"method": "r²SCAN", "program": "our DFT code", "energy_above_hull_meV_per_atom": 33, "magnetic_order": "antiferromagnetic"}, "notes_on_the_results": {"notes": ["Within 1.5 eV of the Fermi level the density of states, per eV and atom and averaged over about 0.1 eV, is highest (1.28) at the lower end of that range. Within 1.5 eV of the Fermi level it is lowest (0.31) at +0.35 eV.", "The remaining notes are on the crystal's structure and ground state.", "In its magnetic order, a distortion strains the crystal by up to 0.2%, which is averaged out in the structure that is given."]}, "run_times": {"this_property": ["Our DFT code, r²SCAN single point with density of states (8 atoms, 384 k-points, 2,475-point k-mesh for the density of states, spin-polarised): 2.1 min on 16 vCPUs (Intel Xeon)."]}}